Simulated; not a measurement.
{"formula": "Nb2MoB2", "space_group": "P4/mbm", "property": "optical response and colour of a metal", "method": {"name": "r²SCAN", "program": "dft", "known_error": "In our tests on 21 metals, its reflectance near 633 nm missed the measured one by 4 percentage points in the median, but by 19 to 28 in copper, TiN and AuAl₂, and in an earlier test by 38 in VN."}, "notes": ["The spectrum is that of independent particles, without local fields or spin–orbit coupling. The free electrons' damping isn't calculated, but taken as 0.1 eV. The transitions between bands are smeared by 0.1 eV, and their lifetimes, which would smooth peaks and dips, are left out.", "A reflectance is a flat surface's at normal incidence, and the colour is that of its mirror reflection in daylight. They and ε are means over polarisations. The film is free-standing and has that mean ε, and the sunlight is AM1.5G. The sphere is far smaller than the wavelength, and a value for a range is a mean over photon energy. The dip is the lowest clear local minimum from 390 to 750 nm, and its place is only rough.", "The lowest plasmon is taken as the first energy at which ε₁ rises through zero with an ε₂ under 2, or under 5 if that zero is sharp. The strongest peak of energy loss can lie far higher. Over 8 eV ε₁ often grazes zero, so the plasmon can be many eV wide, and another zero could have counted. Its energy hasn't been tested against measurement."], "values": {"unscreened_plasma_energy_of_free_electrons_eV": 3.56, "least_unscreened_plasma_energy_over_polarisations_eV": 3.24, "polarisation_of_plasmon_and_onset": "along c", "lowest_plasmon_eV": 22.81, "interband_onset_eV": null, "reflectance_percent": {"450 nm": 53, "550 nm": 52, "633 nm": 53, "650 nm": 54}, "permittivity_at_633_nm": {"ε1": 5.5, "ε2": 24}, "dip_in_reflectance": {"wavelength_nm": 570, "reflectance_percent": 52}, "interband_ε2": {"0.5 eV": 55, "0.75 eV": 51, "1 eV": 48, "1.25 eV": 39, "1.5 eV": 33, "2 eV": 23, "3 eV": 22, "5 eV": 14}, "colour_CIELAB": {"L*": 78, "a*": -1, "b*": -1, "C*": 1}, "sunlight_absorbed_by_an_opaque_piece_percent": 42, "daylight_through_a_10_nm_film_percent": 18, "width_of_hyperbolic_range_eV": 0.0, "absorption_of_a_small_sphere_in_water_um2_per_um3": {"400 to 700 nm": 9.7, "700 to 1350 nm": 3.9}, "mean_interband_ε2_from_800_to_2500_nm": 45}, "structure": {"cell": {"a": 6.105, "c": 3.279}, "sites": [["Nb", "4g", 0.179, 0.679, 0], ["Mo", "2b", 0, 0, 0.5], ["B", "4h", 0.3918, 0.8918, 0.5]], "relaxed_in": "r²SCAN", "starting_structure": "a calculated one from the Materials Project"}, "ground_state": {"method": "r²SCAN", "program": "dft", "energy_above_hull_meV_per_atom": 0, "magnetic_order": "none"}, "notes_on_the_results": {"notes": ["The free electrons' plasma energy is 3.56 eV (3.2 across c and 4.1 along c). The plasmon is given for light polarised along c, where the crystal conducts best. That polarisation's ε₁ first rises through zero at 0.76 eV, but with an ε₂ of 51 that is too damped to count as a plasmon. The lowest zero that is sharp, or has little loss, is the plasmon at 22.81 eV.", "For light polarised along c, the ε₂ of the transitions between bands is already over 1 at 0.3 eV, the lowest energy that is looked at, so no onset is given. A clear window, in which it stays under 1 just above the plasmon, is looked for only where the plasmon lies under 5 eV.", "The absorption of a small sphere of it in water has no strong, clear peak between 0.5 and 5 eV, but rises to 39 μm² per μm³ by 5 eV. The sphere's plasmon needs ε₁ near −3.5 and a small ε₂.", "From 4.04 eV to 4.43 eV, ε₁ is negative for one polarisation and positive for another, and that is the widest of several such stretches. But to count as hyperbolic it has to be larger in size than ε₂ in both, and no such range is 0.05 eV wide. Within that stretch it comes nearest at 4.24 eV, where ε is −1.3 + 17i across c and 0.67 + 18i along c."]}, "run_times": {"this_property": ["r²SCAN single point with independent-particle optics (10 atoms, 450 k-points, 225-point k-mesh for the optics, 118 bands, k·p interpolation between the k-points): 48 s on 4 vCPUs (AMD EPYC)."]}}